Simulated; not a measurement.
{"formula": "AgZn3InS5", "space_group": "P1", "property": "point defect", "of": {"defect": "S vacancy", "site": ["S", "1a", 0.3932, 0.0177, 0.9891]}, "method": {"name": "DD-RSH-CAM supercell at one k-point, with the atoms held where r²SCAN left them after a search in PBEsol, and corrected for its size", "program": "VASP 6.6.1, with our DFT code for the band gap and the permittivities, and pydefect 0.10.1 for the correction", "known_error": "Seven anion vacancies' levels were 0.2 eV from measured ones on average."}, "notes": ["Only the nearest neighbours are listed, so longer bonds may be left out.", "The remaining notes are on the crystal's structure and ground state.", "r²SCAN puts Cu's and Ag's filled d levels too high, so such a compound's gap is typically 0.6 to 1.1 eV too narrow, and can close."], "caution": "Some of these results are doubtful; see the notes after them.", "values": {"host_band_gap_eV": 3.03, "stable_charges": [2, 0], "further_charges_may_be_stable": true, "transition_levels": [{"charges": "+2/0", "above_valence_band_eV": 1.21, "below_conduction_band_eV": 1.82}]}, "structure": {"cell": {"a": 6.433, "b": 6.788, "c": 10.397, "alpha": 70.84, "beta": 89.95, "gamma": 89.91}, "sites": [["Ag", "1a", 0, 0, 0], ["Ag", "1a", 0.498, 0.5224, 0.6046], ["Zn", "1a", 0.0013, 0.1942, 0.5921], ["Zn", "1a", 0.4951, 0.9396, 0.7926], ["Zn", "1a", 0.4966, 0.3366, 0.0077], ["Zn", "1a", 0.496, 0.1272, 0.4069], ["Zn", "1a", 0.9893, 0.3921, 0.2111], ["Zn", "1a", 0.9945, 0.8012, 0.4052], ["In", "1a", 0.4966, 0.7371, 0.1987], ["In", "1a", 0.9962, 0.603, 0.803], ["S", "1a", 0.3585, 0.8151, 0.3969], ["S", "1a", 0.3602, 0.1768, 0.5982], ["S", "1a", 0.3605, 0.3867, 0.2072], ["S", "1a", 0.3802, 0.6019, 0.8181], ["S", "1a", 0.3932, 0.0177, 0.9891], ["S", "1a", 0.8579, 0.9498, 0.785], ["S", "1a", 0.8591, 0.3456, 0.0143], ["S", "1a", 0.8622, 0.1266, 0.4004], ["S", "1a", 0.8807, 0.7168, 0.2165], ["S", "1a", 0.8926, 0.5239, 0.596]], "relaxed_in": "r²SCAN", "starting_structure": "a calculated one from the Materials Project"}, "ground_state": {"method": "r²SCAN", "program": "our DFT code", "energy_above_hull_meV_per_atom": 15, "magnetic_order": "none"}, "notes_on_the_results": {"notes": ["Charges from +2 to 0 were calculated, in a supercell of 80 atoms whose images lie 12.2 Å apart. There, at one mean-value k-point, away from Γ, VASP relaxed nine defect structures with PBEsol, and then, with r²SCAN, the best at each charge that the defect held. A relaxation stops, often at its first step in the second functional, once it is predicted to gain under 4 meV more in the first or 8 meV in the second, and that gain is counted. One that runs out of steps may have up to 50 meV left. The size correction (after Kumagai and Oba) uses a static permittivity of 8.7 to 9.1 by axis. Of three sites it is on the one that is lowest at a charge of +2, by 0.09 and 0.20 eV in PBEsol. Its other charges were started only there, and on another site its levels may differ. Of the ten sites that S has, only three were calculated.", "VASP then ran DD-RSH-CAM on three of the defect's structures and on the perfect cell, with the atoms held. Those are the states that were stable in r²SCAN or might become so, and the hybrid hasn't tested any other charge. The valence-band top is the perfect cell's highest level, moved by r²SCAN's step from its k-point to the true top, and the gap of 3.0 eV is DD-RSH-CAM's by our DFT code. DD-RSH-CAM's share of exact exchange falls from 100% at short range to 17% at long range, which is the inverse of the crystal's electronic permittivity, and is half way between at 0.4 Å.", "As the Fermi level rises through the gap, the defect's charge goes from +2 to 0. (+2/0) lies 1.21 eV above the valence-band top and 1.82 eV below the conduction-band bottom. It takes more than one electron at once (negative U), and there the charge +1 lies 0.23 eV higher. No negative state was found to be stable in the gap.", "Counting from the valence-band top, the study from r²SCAN's energies, in HSE06's gap of 2.4 eV, has (+2/0) at 0.79 eV. That puts (+2/0) 1.61 eV below HSE06's conduction-band bottom.", "At a charge of +2, one In atom nearby moves 1.0 Å away from the site, and then has 3 S at 2.36 to 2.42 Å. At a charge of 0, its 2 nearest Zn (at first 2.33 to 2.36 Å away) move by up to 0.6 Å outwards and 0.2 Å inwards, its nearest In (at first 2.47 Å away) moves about 0.5 Å inwards, and its nearest Ag (at first 2.53 Å away) moves about 0.8 Å inwards.", "No run was made at a negative charge, since the search stops where PBEsol shows no level of the defect's own for more electrons, so such a state isn't ruled out."]}, "run_times": {"this_property": ["Our DFT code, r²SCAN DFPT permittivity and Born charges with their ground state (20 atoms, 36 k-points, further k-points of its own for the field's response): 1.9 min on 16 vCPUs (AMD EPYC).", "Our DFT code, RPA@r²SCAN dielectric matrix at one q-point with its ground state (20 atoms, 2 k-points, 1,789 empty bands, 150 eV screening cutoff): 1.7 min on 16 vCPUs (Intel Xeon).", "Our DFT code, DD-RSH-CAM single point (20 atoms, 24 k-points): 98 s on 32 vCPUs (AMD EPYC).", "Our DFT code, r²SCAN single point (20 atoms, 24 k-points): 15 s on 4 vCPUs (AMD EPYC).", "Our DFT code, HSE06 single point (20 atoms, 24 k-points): 79 s on 32 vCPUs (AMD EPYC).", "Our DFT code, r²SCAN single point with band energies (20 atoms, 54 k-points, bands at 4 k-points): 31 s on 4 vCPUs (AMD EPYC).", "Our DFT code, r²SCAN DFPT Γ-point phonons, permittivity and Born charges with their ground state (20 atoms, 36 k-points, further k-points of its own for the field's response): 11 s on one H100 GPU.", "pydefect, finite-size charge corrections, 10 runs: 2 to 4 s each on 4 vCPUs, summing to 24 s.", "Its runs, timed or not, include those on the perfect crystal, and the semilocal search for the defect's structures."]}}